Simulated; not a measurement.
{"formula": "La2ScAg", "space_group": "Imm2", "property": "orbital make-up of the electronic states", "method": {"name": "r²SCAN, with Löwdin's projections of the states", "program": "our DFT code", "known_error": "In our tests on 61 crystals, our DFT code and VASP agreed within 0.05 eV on a centre and 1 point on a share nine times in ten, but another choice of orbitals often changes a share by 10 to 60% of itself, and typically moves a centre by 0.1 eV, or by 0.3 for an early metal's d and 0.7 for a metal's p."}, "notes": ["Our DFT code projects the states on free atoms' orbitals, made orthogonal by Löwdin's method, and our own script averages over energy, so counts and shares are approximate.", "A shell's centre is the mean energy of the middle 80% of its filled states, over all its element's atoms, and its marks are the means around their 10% and 90% points. Its count includes its share of the bonds, so a formally empty shell has one too.", "Energies are from the Fermi level, and states are counted down to −12 eV, or −17 for La 5d and Sc 3d. A shell may have gaps between its marks, so its centre is a mean and needn't be a level. Weight in a distant band can pull a mark far out, and the centre too.", "Densities of states are of both spins, and are converged to about 5%, except beside narrow peaks and in dips. Those at the Fermi level are averaged over about 0.1 eV, so beside a steep edge they take in its tail.", "The rest of the states lies in shells that aren't named, such as most elements' outer s, or in no orbital, as between the atoms. Most metals' empty p shells aren't projected on, so their neighbours' counts and shares take in part of that weight.", "The d shells of La and Sc are wide enough to take in part of the neighbours' states, so their weight in the filled states and at the Fermi level can be too high.", "The f shell of La is empty in the free atom, so its count is mixed in from other states, and its weight in the filled states and at the Fermi level depends much on the projection."], "values": {"filled_shells": {"La 5d": {"electrons_per_atom": 2.5, "centre_eV": -1.05, "lower_mark_eV": -3.3, "upper_mark_eV": -0.2}, "La 4f": {"electrons_per_atom": 0.1, "centre_eV": -0.69, "lower_mark_eV": -3.4, "upper_mark_eV": -0.1}, "Sc 3d": {"electrons_per_atom": 1.6, "centre_eV": -0.81, "lower_mark_eV": -3.2, "upper_mark_eV": -0.1}, "Ag 4d": {"electrons_per_atom": 9.7, "centre_eV": -5.06, "lower_mark_eV": -5.3, "upper_mark_eV": -4.9}}, "states_at_the_fermi_level_per_eV_per_atom": 1.23, "mean_states_per_eV_per_atom_in_ranges_from_the_fermi_level": {"−1.5 to 0 eV": 1.01, "−0.3 to 0 eV": 1.24, "0 to 0.3 eV": 1.15, "0 to 1.5 eV": 1.36}, "shares_at_the_fermi_level_percent": {"La 5d": 51, "Sc 3d": 27, "La 4f": 6, "Ag 4d": 2, "the rest": 14}, "states_at_the_fermi_level_per_eV_per_atom_of_its_element": {"La 5d": 1.25, "La 4f": 0.14, "Sc 3d": 1.34, "Ag 4d": 0.092}}, "structure": {"cell": {"a": 3.71, "b": 5.483, "c": 11.455}, "sites": [["La", "2a", 0, 0, 0], ["La", "2b", 0, 0.5, 0.2134], ["Sc", "2a", 0, 0, 0.4292], ["Ag", "2b", 0, 0.5, 0.7436]], "relaxed_in": "r²SCAN", "starting_structure": "a calculated one from the Alexandria database"}, "ground_state": {"method": "r²SCAN", "program": "our DFT code", "energy_above_hull_meV_per_atom": 56, "magnetic_order": "none"}, "notes_on_the_results": {"notes": ["Within 1.5 eV of the Fermi level the density of states, per eV and atom and averaged over about 0.1 eV, is highest (2.35) at the upper end of that range. Within 1.5 eV of the Fermi level it is lowest (0.33) at −1.40 eV."]}, "run_times": {"this_property": ["Our DFT code, r²SCAN single point with density of states (4 atoms, 10×10×10 k-mesh, 19×19×19 k-mesh for the density of states): 45 s on 16 vCPUs (AMD EPYC)."]}}